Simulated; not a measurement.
{"formula": "C17H13FO2", "space_group": "P-1", "property": "electric field gradients and quadrupole couplings", "method": {"name": "r²SCAN+rVV10", "program": "dft", "known_error": "In our tests on 74 crystals, 83 quadrupole couplings of various elements lay typically 10% from the measured ones, and within 25% four times in five, though small ones can be far off."}, "notes": ["The gradients are for atoms at rest. Vzz is the tensor's principal value of largest size. A coupling is the size of eQVzz/h, for the isotope's tabulated quadrupole moment Q (Stone, IAEA, INDC(NDS)-0833, 2021). A site's number counts its element's sites in the structure's order.", "Our tests had no ²H. Where water or a CH₃, NH₃ or NH₄ group turns, a measured coupling is an average, and can be far smaller.", "The remaining notes are on the crystal's structure and ground state.", "In a crystal of molecules, the gap in r²SCAN+rVV10 was typically 35 to 45% narrower than by G₀W₀ in our tests."], "caution": "Some of these results are doubtful; see the notes after them.", "structure": {"cell": {"a": 6.564, "b": 7.825, "c": 12.097, "alpha": 84.03, "beta": 80.85, "gamma": 81.72}, "sites": [["C", "2i", 0.0132, 0.4885, 0.2787], ["C", "2i", 0.0428, 0.7501, 0.8361], ["C", "2i", 0.0805, 0.7153, 0.3888], ["C", "2i", 0.0865, 0.3753, 0.1913], ["C", "2i", 0.0889, 0.747, 0.9454], ["C", "2i", 0.1149, 0.8776, 0.7555], ["C", "2i", 0.1189, 0.2799, 0.5528], ["C", "2i", 0.149, 0.604, 0.3019], ["C", "2i", 0.1885, 0.5039, 0.6591], ["C", "2i", 0.2065, 0.8654, 0.9739], ["C", "2i", 0.2298, -0.0012, 0.783], ["C", "2i", 0.254, 0.3895, 0.5776], ["C", "2i", 0.2742, 0.9889, 0.8916], ["C", "2i", 0.2818, 0.3832, 0.1301], ["C", "2i", 0.3479, 0.6072, 0.2373], ["C", "2i", 0.3638, 0.1707, 0.4002], ["C", "2i", 0.412, 0.4993, 0.1526], ["H", "2i", 0.0327, 0.6501, 1.0093], ["H", "2i", 0.0762, 0.8836, 0.6712], ["H", "2i", 0.1444, 0.8999, 0.4643], ["H", "2i", 0.2421, 0.8637, 0.0584], ["H", "2i", 0.2817, 0.1014, 0.7224], ["H", "2i", 0.2956, 0.586, 0.6779], ["H", "2i", 0.3365, 0.2957, 0.0647], ["H", "2i", 0.3679, 0.3018, 0.36], ["H", "2i", 0.3668, 0.0805, 0.3375], ["H", "2i", 0.4121, 0.3818, 0.5341], ["H", "2i", 0.4477, 0.6962, 0.2552], ["H", "2i", 0.4352, 0.4986, 0.8967], ["H", "2i", 0.4969, 0.1337, 0.4457], ["O", "2i", 0.1721, 0.1598, 0.4747], ["O", "2i", 0.2157, 0.8182, 0.4115], ["F", "2i", 0.3846, 0.1081, 0.918]], "relaxed_in": "r²SCAN+rVV10", "starting_structure": "a measured one from the Crystallography Open Database"}, "values": {"sites": {"C1": {"Vzz_1e21_V_per_m2": 2.37, "asymmetry": 0.21}, "C2": {"Vzz_1e21_V_per_m2": 2.29, "asymmetry": 0.36}, "C3": {"Vzz_1e21_V_per_m2": -2.98, "asymmetry": 0.61}, "C4": {"Vzz_1e21_V_per_m2": 2.44, "asymmetry": 0.5}, "C5": {"Vzz_1e21_V_per_m2": 2.77, "asymmetry": 0.05}, "C6": {"Vzz_1e21_V_per_m2": 2.68, "asymmetry": 0.09}, "C7": {"Vzz_1e21_V_per_m2": -2.91, "asymmetry": 0.94}, "C8": {"Vzz_1e21_V_per_m2": 2.16, "asymmetry": 0.27}, "C9": {"Vzz_1e21_V_per_m2": 2.31, "asymmetry": 0.12}, "C10": {"Vzz_1e21_V_per_m2": 2.42, "asymmetry": 0.18}, "C11": {"Vzz_1e21_V_per_m2": 2.28, "asymmetry": 0.17}, "C12": {"Vzz_1e21_V_per_m2": 2.16, "asymmetry": 0.44}, "C13": {"Vzz_1e21_V_per_m2": -4.46, "asymmetry": 0.86}, "C14": {"Vzz_1e21_V_per_m2": 2.74, "asymmetry": 0.04}, "C15": {"Vzz_1e21_V_per_m2": 2.79, "asymmetry": 0.27}, "C16": {"Vzz_1e21_V_per_m2": 4.94, "asymmetry": 0.13}, "C17": {"Vzz_1e21_V_per_m2": 3.04, "asymmetry": 0.16}, "H1": {"Vzz_1e21_V_per_m2": 2.86, "asymmetry": 0.07, "isotope": "2H", "quadrupole_coupling_size_MHz": 0.198, "highest_NQR_line_MHz": 0.151}, "H2": {"Vzz_1e21_V_per_m2": 2.88, "asymmetry": 0.06, "isotope": "2H", "quadrupole_coupling_size_MHz": 0.199, "highest_NQR_line_MHz": 0.152}, "H3": {"Vzz_1e21_V_per_m2": 4.0, "asymmetry": 0.13, "isotope": "2H", "quadrupole_coupling_size_MHz": 0.276, "highest_NQR_line_MHz": 0.216}, "H4": {"Vzz_1e21_V_per_m2": 2.88, "asymmetry": 0.06, "isotope": "2H", "quadrupole_coupling_size_MHz": 0.199, "highest_NQR_line_MHz": 0.152}, "H5": {"Vzz_1e21_V_per_m2": 2.87, "asymmetry": 0.07, "isotope": "2H", "quadrupole_coupling_size_MHz": 0.198, "highest_NQR_line_MHz": 0.152}, "H6": {"Vzz_1e21_V_per_m2": 2.91, "asymmetry": 0.08, "isotope": "2H", "quadrupole_coupling_size_MHz": 0.201, "highest_NQR_line_MHz": 0.155}, "H7": {"Vzz_1e21_V_per_m2": 2.84, "asymmetry": 0.07, "isotope": "2H", "quadrupole_coupling_size_MHz": 0.196, "highest_NQR_line_MHz": 0.15}, "H8": {"Vzz_1e21_V_per_m2": 2.68, "asymmetry": 0.08, "isotope": "2H", "quadrupole_coupling_size_MHz": 0.186, "highest_NQR_line_MHz": 0.143}, "H9": {"Vzz_1e21_V_per_m2": 2.77, "asymmetry": 0.09, "isotope": "2H", "quadrupole_coupling_size_MHz": 0.192, "highest_NQR_line_MHz": 0.148}, "H10": {"Vzz_1e21_V_per_m2": 2.89, "asymmetry": 0.09, "isotope": "2H", "quadrupole_coupling_size_MHz": 0.2, "highest_NQR_line_MHz": 0.154}, "H11": {"Vzz_1e21_V_per_m2": 2.92, "asymmetry": 0.06, "isotope": "2H", "quadrupole_coupling_size_MHz": 0.202, "highest_NQR_line_MHz": 0.154}, "H12": {"Vzz_1e21_V_per_m2": 2.88, "asymmetry": 0.06, "isotope": "2H", "quadrupole_coupling_size_MHz": 0.199, "highest_NQR_line_MHz": 0.152}, "H13": {"Vzz_1e21_V_per_m2": 2.69, "asymmetry": 0.08, "isotope": "2H", "quadrupole_coupling_size_MHz": 0.186, "highest_NQR_line_MHz": 0.144}, "O1": {"Vzz_1e21_V_per_m2": 17.1, "asymmetry": 0.87, "Vzz_axis": "at 31° to its shortest bond (to C)", "isotope": "17O", "quadrupole_coupling_size_MHz": 10.6, "highest_NQR_line_MHz": 2.86}, "O2": {"Vzz_1e21_V_per_m2": 15.2, "asymmetry": 0.82, "Vzz_axis": "at 42° to the line to its nearest atom, an H", "isotope": "17O", "quadrupole_coupling_size_MHz": 9.41, "highest_NQR_line_MHz": 2.56}, "F": {"Vzz_1e21_V_per_m2": 27.3, "asymmetry": 0.18}}}, "ground_state": {"method": "r²SCAN+rVV10", "program": "dft", "energy_above_hull_meV_per_atom": 211, "magnetic_order": "none"}, "notes_on_the_results": {"notes": ["By Löwdin's projections, O1's p orbital along the axis of Vzz holds 1.26 electrons, and the two across it 1.74 each on average; O2's p orbital along the axis of Vzz holds 1.33 electrons, and the two across it 1.76 each on average. These counts move charge from anions to cations, so they compare only between sites with like neighbours, and to about 0.03 electron. In our tests such counts followed large changes of a gradient, but not always those of about 10%.", "Where the asymmetry is near 1, Vzz's sign and axis say little."]}, "run_times": {"this_property": ["r²SCAN+rVV10 single point with electric field gradients (66 atoms, 72 k-points): 23 s on 16 vCPUs (AMD EPYC).", "r²SCAN+rVV10 single point (66 atoms, 72 k-points): 32 s on 16 vCPUs (AMD EPYC).", "Together these used 15 vCPU-minutes."]}}